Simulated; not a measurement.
{"subject": "A step of wet etching: the Si–Si bond of Si(OH)₃–SiH₃, attacked in water by water, helped by NH₃, with 3 further water molecules", "context": "The cluster is a free molecule that stands for one site of silicon, with no lattice to hold it. The etchant is met in ammonia and the SC-1 clean. Clusters and etchants are crossed systematically, so this needn't be a workable etch, and one step's rate isn't a film's etch rate.", "cluster_smiles": "O[Si:1](O)(O)[SiH3:2]", "etchant_smiles": "[OH2:3].N", "numbered_atoms": "1 is the centre, 2 leaves it, and 3 or an atom like it attacks. Protons on N, O, S and halogens are free to move, so the names are of the starting forms.", "total_charge": 0, "method": {"search": "A learned potential (OrbMol-v2), with a correction for the solvent that we fitted to DFT, searched at random for the complexes, intermediates and saddles, with protons passing directly or by way of the other molecules. It kept only paths on which the named etchant breaks the named bond, though a water may bind the centre too, and which leave the cluster's other bonds whole. So an attack by another of the molecules, on another bond or on a capping group may be faster. Most of that search ran on a quicker network that we taught to copy the potential, which then refined the lowest. All structures are closed shells, so no path by way of radicals, or of the solid's own electrons and holes, was searched.", "structures_and_vibrations": "B3LYP-D4 in PySCF, in a C-PCM continuum of water with SMD's radii (but at least 2 Å for metals), then converged the lowest candidates, followed each saddle downhill to both its ends by relaxations in short steps, and gave the vibrations, by differences of its forces. Its basis is def2-SVP on H to F, and def2-TZVP on heavier atoms without the main groups' f functions, with diffuse functions on N, chalcogens and halogens. Every structure, vibration and energy here is from DFT or beyond. ", "energies": "Final energies are single points by PySCF, in the def2-TZVPD basis with density fitting, in SMD's continuum of water at 25 °C, with SMD18's radii for Br and I and at least 2 Å for each metal. Elements past Kr have def2's scalar-relativistic core potentials, and there is no other relativity, no spin–orbit coupling and no counterpoise correction. The second continuum is C-PCM, with 1.2 times the van der Waals radii (1.32 Å for H, and at least 2.4 Å for metals) and no surface tensions. The values in a vacuum are on the same structures. There most ions with two or more negative charges don't bind their last electrons, which only the basis holds in. CCSD(T) is a composite estimate of its basis limit in a vacuum, with ωB97M-V's solvation energy added: Hartree–Fock in quadruple zeta, MP2's correlation extrapolated from triple and quadruple zeta (both by PySCF), and Psi4's DLPNO-CCSD(T) less its local MP2 in triple zeta, with its normal cut-offs, but for a tight one on pairs and looser ones on triples. The bases are jun-cc-pV(n+d)Z for H, B to F and Al to Cl, cc-pwCVnZ for the d block, and aug-cc-pwCVnZ less its highest diffuse shell for the heavier p block, with core potentials from Cu on. The d block's outer cores and the heavier p block's d shells are correlated, and other cores are frozen. On 14 small reactions of ours, the local approximation was 0.014 eV (0.6% of their mean size) from canonical CCSD(T) on average, and at most 0.04 eV (3%), and bound every complex a little too weakly.", "charges_and_bond_orders": "Charges, Wiberg's bond orders (both in intrinsic atomic orbitals) and frontier levels are ωB97M-V's in SMD. Atoms are numbered by their lines in that point's own structure, and angles are in degrees.", "free_energies": "A free energy adds to each method's energy the zero-point and thermal terms of a rigid rotor and harmonic oscillator, with Grimme's free-rotor entropy for soft modes, at 1 mol/L. Each state is the lowest arrangement that was found for it, with no symmetry number or entropy of conformers, so values are for one bond. Changes of conformer and of hydrogen bonds, the moves of protons away from an intermediate's centre or within the reactants' and products' complexes, and a metal's uptake of water are all taken to be fast.", "barriers_and_rates": "The barrier is the largest rise in free energy along the path, from the separate reactants, their complex, or any intermediate that is reached before that rise's top. B3LYP-D4, with estimated thermal terms, judges which minima off the path are so reached. But where such a minimum seemed deep enough to raise the barrier, and its way in lay within about 30 kJ/mol of that top, ωB97M-V at 25 °C settles it for all methods. Every method's barrier is along the path that is lowest by ωB97M-V, which needn't be its own lowest. Rates are Eyring's, with no tunnelling or recrossing. The continuum is that of pure water at 25 °C at every temperature, which is a rough stand-in for a hot or concentrated bath, and its own entropy is counted in the energy. Bringing molecules together costs a gas's entropy here, so a barrier from the separate reactants probably grows too fast with temperature, by roughly 15 kJ/mol in 100 K, and these rates give no reliable activation energy."}, "known_errors": "These calculations missed their check against measurements, in every method. On 31 measured rates of molecules in water, ωB97M-V's barriers are 13 kJ/mol (17%) off on average, which is over a hundredfold in rate. It orders 49 of 53 clearly different pairs of molecules' rates rightly, but its differences are about as far off as the measured ones are large. Against 19 etch rates of Si, Ge and their compounds, each taken as one site's barrier, it's 27 kJ/mol (30%) off, and orders only 16 of 21 clear pairs rightly, so it doesn't predict selectivities. Its 22 activation energies are 30 kJ/mol (51%) too low on average. No molecule tested an oxidation, fluoride's attack on Si, or any bond of Si or Ge but Si–O, and nothing tested HfO₂, ZrO₂, a low-k film or any III–V compound but AlN. For Si–Si and Si–H bonds, ωB97M-V's barriers are 4 kJ/mol (5%) off on average against five etch rates of silicon, in baths with no oxidant. Water's own path also runs in such a bath, so a barrier above water's doesn't mean that this etchant slows the step. In our own tests, three new searches in place of the one, with an earlier and less thorough way of following them up, moved 102 barriers by 4 kJ/mol (6%) on average, 13 of them by over 10, and by at most 26. Converging and vibrating the structures again in a triple-zeta basis on every atom moved 21 smaller cases' barriers by 1.2 kJ/mol (1.4%) on average, and by at most 4. The forces leave out the grid's response. Adding it, on a finer grid, moved 34 structures' free energies by 0.3 kJ/mol on average (0.4% of a typical barrier), and by at most 3.", "separate_reactants": {"about": "The zero of every level is the cluster alone at 1 mol/L, and the etchant together with its waters at 1 mol/L, each in the continuum.", "cluster": {"centre": "Si2", "centre's_charge": 1.56, "centre's_neighbours": [{"atoms": "Si2–Si5", "group": "SiH₃, which leaves", "length_ang": 2.341, "bond_order": 0.9, "charge": 0.3}, {"atoms": "Si2–O1", "group": "OH", "length_ang": 1.649, "bond_order": 0.74, "charge": -0.91, "hydrogen_bonds_accepted": 0, "angle_from_the_leaving_atom": 114}, {"atoms": "Si2–O3", "group": "OH", "length_ang": 1.648, "bond_order": 0.76, "charge": -0.91, "hydrogen_bonds_accepted": 0, "angle_from_the_leaving_atom": 105}, {"atoms": "Si2–O4", "group": "OH", "length_ang": 1.649, "bond_order": 0.74, "charge": -0.91, "hydrogen_bonds_accepted": 0, "angle_from_the_leaving_atom": 114}], "highest_filled_eV": -10.131, "lowest_empty_eV": 0.69}, "etchant_with_its_waters": {"molecules": "NH₃ + 4 H₂O", "highest_filled_eV": -10.638, "imaginary_modes_counted_as_real_per_cm": ["34i"]}}, "mechanism": "associative: the centre takes a new group, and the bond breaks afterwards", "lowest_path_found": [{"point": "the reactants' complex", "molecules": "Si₂H₅O₃⁻ + NH₄⁺ + 4 H₂O", "free_energy_at_25_C_kJ_per_mol": {"ωB97M-V": 16.2, "PBE0-D3(BJ)": 5.3, "r²SCAN-D4": 1.7, "LC-ωPBE-D3(BJ)": 12.7, "CCSD(T)": 19.0, "ωB97M-V in C-PCM": 17.3}, "energy_without_thermal_terms_by_ωB97M-V_kJ_per_mol": -47.0, "centre": "Si2", "centre's_charge": 1.54, "centre's_neighbours": [{"atoms": "Si2–Si5", "group": "SiH₃, which leaves", "length_ang": 2.354, "bond_order": 0.86, "charge": 0.23}, {"atoms": "Si2–O1", "group": "OH", "length_ang": 1.655, "bond_order": 0.73, "charge": -0.95, "hydrogen_bonds_accepted": 0, "angle_from_the_leaving_atom": 110}, {"atoms": "Si2–O3", "group": "O", "length_ang": 1.601, "bond_order": 0.91, "charge": -1.03, "hydrogen_bonds_accepted": 3, "angle_from_the_leaving_atom": 110}, {"atoms": "Si2–O4", "group": "OH", "length_ang": 1.67, "bond_order": 0.7, "charge": -0.93, "hydrogen_bonds_accepted": 0, "angle_from_the_leaving_atom": 109}]}, {"point": "saddle 1", "what": "Between the two ends of its descents, Si2–O8 forms.", "unstable_mode_per_cm": "162i", "that_mode_mostly_changes": ["Si2–O8"], "free_energy_at_25_C_kJ_per_mol": {"ωB97M-V": 63.0, "PBE0-D3(BJ)": 60.1, "r²SCAN-D4": 52.1, "LC-ωPBE-D3(BJ)": 63.0, "CCSD(T)": 73.4, "ωB97M-V in C-PCM": 66.8}, "energy_without_thermal_terms_by_ωB97M-V_kJ_per_mol": -8.8, "centre": "Si2", "centre's_charge": 1.52, "centre's_neighbours": [{"atoms": "Si2–Si5", "group": "SiH₃, which leaves", "length_ang": 2.334, "bond_order": 0.89, "charge": 0.29}, {"atoms": "Si2–O1", "group": "OH", "length_ang": 1.691, "bond_order": 0.67, "charge": -0.94, "hydrogen_bonds_accepted": 0, "angle_from_the_leaving_atom": 99}, {"atoms": "Si2–O3", "group": "OH", "length_ang": 1.669, "bond_order": 0.72, "charge": -0.92, "hydrogen_bonds_accepted": 0, "angle_from_the_leaving_atom": 121}, {"atoms": "Si2–O4", "group": "OH", "length_ang": 1.661, "bond_order": 0.71, "charge": -0.91, "hydrogen_bonds_accepted": 1, "angle_from_the_leaving_atom": 118}, {"atoms": "Si2–O8", "group": "OH", "length_ang": 2.364, "bond_order": 0.2, "charge": -0.89, "hydrogen_bonds_accepted": 2, "angle_from_the_leaving_atom": 77}]}, {"point": "intermediate 1", "what": "an adduct", "molecules": "Si₂H₇O₄⁻ + NH₄⁺ + 3 H₂O", "free_energy_at_25_C_kJ_per_mol": {"ωB97M-V": 47.5, "PBE0-D3(BJ)": 45.4, "r²SCAN-D4": 37.7, "LC-ωPBE-D3(BJ)": 48.8, "CCSD(T)": 54.7, "ωB97M-V in C-PCM": 49.8}, "energy_without_thermal_terms_by_ωB97M-V_kJ_per_mol": -36.9, "centre": "Si2", "centre's_charge": 1.52, "centre's_neighbours": [{"atoms": "Si2–Si5", "group": "SiH₃, which leaves", "length_ang": 2.367, "bond_order": 0.86, "charge": 0.25}, {"atoms": "Si2–O1", "group": "OH", "length_ang": 1.788, "bond_order": 0.54, "charge": -0.91, "hydrogen_bonds_accepted": 1, "angle_from_the_leaving_atom": 95}, {"atoms": "Si2–O3", "group": "OH", "length_ang": 1.705, "bond_order": 0.66, "charge": -0.89, "hydrogen_bonds_accepted": 1, "angle_from_the_leaving_atom": 121}, {"atoms": "Si2–O4", "group": "OH", "length_ang": 1.704, "bond_order": 0.66, "charge": -0.89, "hydrogen_bonds_accepted": 1, "angle_from_the_leaving_atom": 119}, {"atoms": "Si2–O8", "group": "OH", "length_ang": 1.809, "bond_order": 0.52, "charge": -0.91, "hydrogen_bonds_accepted": 1, "angle_from_the_leaving_atom": 89}]}, {"point": "saddle 2", "what": "Between the two ends of its descents, Si2–Si5 breaks.", "unstable_mode_per_cm": "146i", "that_mode_mostly_changes": ["Si2–Si5"], "free_energy_at_25_C_kJ_per_mol": {"ωB97M-V": 52.3, "PBE0-D3(BJ)": 51.5, "r²SCAN-D4": 49.6, "LC-ωPBE-D3(BJ)": 66.1, "CCSD(T)": 63.9, "ωB97M-V in C-PCM": 50.8}, "energy_without_thermal_terms_by_ωB97M-V_kJ_per_mol": -19.3, "centre": "Si2", "centre's_charge": 1.79, "centre's_neighbours": [{"atoms": "Si2–Si5", "group": "SiH₃, which leaves", "length_ang": 2.992, "bond_order": 0.38, "charge": -0.17}, {"atoms": "Si2–O1", "group": "OH", "length_ang": 1.695, "bond_order": 0.63, "charge": -0.89, "hydrogen_bonds_accepted": 1, "angle_from_the_leaving_atom": 178}, {"atoms": "Si2–O3", "group": "OH", "length_ang": 1.674, "bond_order": 0.69, "charge": -0.88, "hydrogen_bonds_accepted": 1, "angle_from_the_leaving_atom": 84}, {"atoms": "Si2–O4", "group": "OH", "length_ang": 1.661, "bond_order": 0.73, "charge": -0.91, "hydrogen_bonds_accepted": 0, "angle_from_the_leaving_atom": 85}, {"atoms": "Si2–O10", "group": "OH", "length_ang": 1.668, "bond_order": 0.7, "charge": -0.88, "hydrogen_bonds_accepted": 1, "angle_from_the_leaving_atom": 84}]}, {"point": "intermediate 2", "what": "an intermediate with the bond broken and a new group on the centre", "molecules": "SiH₄O₄ + SiH₃⁻ + NH₄⁺ + 3 H₂O", "free_energy_at_25_C_kJ_per_mol": {"ωB97M-V": 18.2, "PBE0-D3(BJ)": 18.4, "r²SCAN-D4": 12.4, "LC-ωPBE-D3(BJ)": 36.4, "CCSD(T)": 30.4, "ωB97M-V in C-PCM": 19.6}, "energy_without_thermal_terms_by_ωB97M-V_kJ_per_mol": -47.5, "centre": "Si2", "centre's_charge": 1.94, "centre's_neighbours": [{"atoms": "Si2–Si5", "group": "SiH₃, which leaves", "length_ang": 4.282, "bond_order": 0, "charge": -0.24}, {"atoms": "Si2–O1", "group": "OH", "length_ang": 1.627, "bond_order": 0.78, "charge": -0.94, "hydrogen_bonds_accepted": 0, "angle_from_the_leaving_atom": 144}, {"atoms": "Si2–O3", "group": "OH", "length_ang": 1.626, "bond_order": 0.77, "charge": -0.92, "hydrogen_bonds_accepted": 1, "angle_from_the_leaving_atom": 40}, {"atoms": "Si2–O4", "group": "OH", "length_ang": 1.656, "bond_order": 0.7, "charge": -0.9, "hydrogen_bonds_accepted": 1, "angle_from_the_leaving_atom": 71}, {"atoms": "Si2–O6", "group": "OH", "length_ang": 1.639, "bond_order": 0.75, "charge": -0.91, "hydrogen_bonds_accepted": 0, "angle_from_the_leaving_atom": 109}]}, {"point": "saddle 3", "what": "Between the two ends of its descents, H24 moves from O9 to Si5.", "unstable_mode_per_cm": "1043i", "that_mode_mostly_changes": ["O9–H24", "Si5–H24"], "free_energy_at_25_C_kJ_per_mol": {"ωB97M-V": 24.1, "PBE0-D3(BJ)": 20.6, "r²SCAN-D4": 9.3, "LC-ωPBE-D3(BJ)": 37.8, "CCSD(T)": 36.3, "ωB97M-V in C-PCM": 27.1}, "energy_without_thermal_terms_by_ωB97M-V_kJ_per_mol": -35.6, "centre": "Si2", "centre's_charge": 1.91, "centre's_neighbours": [{"atoms": "Si2–Si5", "group": "SiH₃, which leaves", "length_ang": 4.062, "bond_order": 0, "charge": -0.05}, {"atoms": "Si2–O1", "group": "OH", "length_ang": 1.647, "bond_order": 0.73, "charge": -0.92, "hydrogen_bonds_accepted": 0, "angle_from_the_leaving_atom": 99}, {"atoms": "Si2–O3", "group": "OH", "length_ang": 1.637, "bond_order": 0.75, "charge": -0.94, "hydrogen_bonds_accepted": 0, "angle_from_the_leaving_atom": 81}, {"atoms": "Si2–O4", "group": "OH", "length_ang": 1.665, "bond_order": 0.69, "charge": -0.89, "hydrogen_bonds_accepted": 1, "angle_from_the_leaving_atom": 145}, {"atoms": "Si2–O9", "group": "OH", "length_ang": 1.61, "bond_order": 0.84, "charge": -0.98, "hydrogen_bonds_accepted": 1, "angle_from_the_leaving_atom": 43}], "other_changing_bonds": [{"atoms": "Si5–H24", "length_ang": 1.883, "bond_order": 0.5}, {"atoms": "O9–H24", "length_ang": 1.196, "bond_order": 0.42}]}, {"point": "the products' complex", "molecules": "SiH₃O₄⁻ + SiH₄ + NH₄⁺ + 3 H₂O", "free_energy_at_25_C_kJ_per_mol": {"ωB97M-V": -93.0, "PBE0-D3(BJ)": -80.2, "r²SCAN-D4": -95.8, "LC-ωPBE-D3(BJ)": -84.6, "CCSD(T)": -85.3, "ωB97M-V in C-PCM": -88.1}, "energy_without_thermal_terms_by_ωB97M-V_kJ_per_mol": -150.4, "centre": "Si2", "centre's_charge": 1.89, "centre's_neighbours": [{"atoms": "Si2–Si5", "group": "SiH₄, which leaves", "length_ang": 4.15, "bond_order": 0, "charge": 0.57}, {"atoms": "Si2–O1", "group": "OH", "length_ang": 1.67, "bond_order": 0.67, "charge": -0.9, "hydrogen_bonds_accepted": 1}, {"atoms": "Si2–O3", "group": "OH", "length_ang": 1.666, "bond_order": 0.7, "charge": -0.93, "hydrogen_bonds_accepted": 0}, {"atoms": "Si2–O4", "group": "OH", "length_ang": 1.644, "bond_order": 0.73, "charge": -0.95, "hydrogen_bonds_accepted": 0}, {"atoms": "Si2–O8", "group": "O", "length_ang": 1.584, "bond_order": 0.95, "charge": -1.07, "hydrogen_bonds_accepted": 2}]}], "barrier": {"at_25_C_kJ_per_mol": {"ωB97M-V": 63.0, "PBE0-D3(BJ)": 60.1, "r²SCAN-D4": 52.1, "LC-ωPBE-D3(BJ)": 66.1, "CCSD(T)": 73.4, "ωB97M-V in C-PCM": 66.8}, "range_over_the_methods_kJ_per_mol": 21.3, "that_range_as_percent_of_ωB97M-V's_barrier": 34, "by_ωB97M-V_it_runs": "from the separate reactants to saddle 1", "its_parts_by_ωB97M-V_kJ_per_mol": {"energy_in_a_vacuum": -19.5, "the_continuum": 10.8, "zero_point_energy": 12.6, "thermal_enthalpy": -4.8, "minus_T_times_entropy": 63.9}, "the_same_rise_by_the_structures'_B3LYP-D4_kJ_per_mol": 63.0}, "rates": [{"celsius": 25, "barrier_by_ωB97M-V_kJ_per_mol": 63.0, "log10_of_the_rate_per_second_with_1_mol_per_L_of_etchant": {"ωB97M-V": 1.8, "PBE0-D3(BJ)": 2.3, "r²SCAN-D4": 3.7, "LC-ωPBE-D3(BJ)": 1.2, "CCSD(T)": -0.1, "ωB97M-V in C-PCM": 1.1}, "log10_of_the_dilute_rate_constant_from_the_separate_reactants_by_ωB97M-V_L_per_mol_s": 1.8}, {"celsius": 80, "barrier_by_ωB97M-V_kJ_per_mol": 74.8, "log10_of_the_rate_per_second_with_1_mol_per_L_of_etchant": {"ωB97M-V": 1.8, "PBE0-D3(BJ)": 2.2, "r²SCAN-D4": 3.4, "LC-ωPBE-D3(BJ)": 1.4, "CCSD(T)": 0.3, "ωB97M-V in C-PCM": 1.2}}], "net_reaction": {"about": "That bond's reaction with the neutral reagent, between separate molecules in the continuum with no explicit water, each at 1 mol/L but for water, which is pure. Against eight measured equilibria, ωB97M-V's net reactions are 28 kJ/mol (109%) too favourable for the four in which HF replaces a borate's OH, and 6 (47%) off on average for the rest.", "smiles": "O + O[Si](O)(O)[SiH3] >> O[Si](O)(O)O + [SiH4]", "free_energy_at_25_C_kJ_per_mol": {"ωB97M-V": -129.6, "PBE0-D3(BJ)": -109.9, "r²SCAN-D4": -124.5, "LC-ωPBE-D3(BJ)": -115.9, "CCSD(T)": -125.7, "ωB97M-V in C-PCM": -133.7}, "energy_without_thermal_terms_by_ωB97M-V_kJ_per_mol": -115.5}, "other_saddles_or_held_points": {"about": "These are the structures' own B3LYP-D4 energies, with no thermal terms, above the reactants' complex. None is on the paths above.", "list": [{"between": ["intermediate 1", "an adduct"], "is_a_saddle": true, "energy_kJ_per_mol": 58.7, "changing_bonds_ang": ["N–H 1.32", "O–H 1.18"]}]}, "starts_in_the_search": 9501, "series": ["Si–SiH₃, with OH or SiH₃ on the centre, in which what changes is the number of SiH₃ groups on the centre", "Si–SiH₃, with H or OH on the centre, in which what changes is the number of OH groups on the centre", "Si–SiH₃, with OH or F on the centre, in which what changes is the number of F groups on the centre", "M(OH)₃–M′H₃, in which what changes is the elements M and M′", "Si(OH)₃ bound to a larger piece of Si or SiGe, in which what changes is the group that leaves", "Si(OH)₃ bound to a substituted Si, in which what changes is the group that leaves", "Si(OH)₃ bound to a dopant, in which what changes is the group that leaves", "Si(OH)₃–SiH₃ with each etchant"], "structures_ang": {"the separate cluster": ["O -1.732 -1.015 0.006", "Si -0.203 -0.495 -0.323", "O 0.936 -1.598 0.124", "O -0.298 -0.325 -1.960", "Si 0.374 1.481 0.791", "H -1.951 -1.254 0.920", "H 0.886 -2.505 -0.220", "H 0.492 -0.037 -2.441", "H 0.319 1.281 2.263", "H -0.574 2.564 0.421", "H 1.750 1.904 0.418"], "the reactants' complex": ["O 0.792 2.768 -0.405", "Si 0.095 1.635 0.579", "O 0.306 0.125 0.092", "O 0.863 1.985 2.020", "Si -2.207 2.077 0.793", "O 0.427 2.274 -3.072", "N -1.209 -2.012 0.584", "O 2.429 -1.360 0.639", "O 1.057 -3.702 0.966", "O 0.358 -0.397 -2.506", "H 0.643 2.654 -1.378", "H 0.362 -0.232 -1.517", "H 0.646 1.420 2.776", "H -2.860 1.125 1.738", "H -2.497 3.452 1.290", "H -2.906 1.928 -0.516", "H 0.382 1.287 -2.990", "H -0.446 2.541 -3.399", "H -0.671 -1.102 0.396", "H -1.821 -1.902 1.398", "H -0.507 -2.761 0.769", "H 1.661 -0.739 0.459", "H 2.853 -1.014 1.438", "H -1.780 -2.264 -0.229", "H 1.194 -4.052 1.860", "H 1.201 -0.836 -2.694", "H 1.635 -2.897 0.910"], "saddle 1": ["O -3.298 -0.498 0.091", "Si -1.630 -0.694 -0.106", "O -1.625 -1.712 -1.428", "O -1.194 0.871 -0.458", "Si -1.122 -1.506 2.022", "O 0.922 1.738 -1.932", "N 1.921 0.797 1.043", "O 0.691 -1.114 -0.256", "O 1.896 -0.721 -2.526", "O -0.375 2.506 1.607", "H -3.771 -0.104 -0.658", "H -0.715 -1.934 -1.682", "H -0.379 1.079 -0.982", "H -0.160 -0.612 2.722", "H -2.311 -1.637 2.915", "H -0.496 -2.856 1.945", "H 1.322 0.908 -2.299", "H 0.569 2.213 -2.698", "H 1.438 -0.041 0.516", "H 2.438 0.459 1.859", "H 2.573 1.277 0.416", "H 0.939 -1.992 0.068", "H 1.192 1.469 1.352", "H 1.419 -0.958 -1.658", "H 1.404 -1.178 -3.224", "H -0.831 2.284 2.433", "H -0.817 1.958 0.917"], "intermediate 1": ["O -2.048 -0.620 -0.487", "Si -0.286 -0.843 -0.689", "O -0.177 -1.123 0.990", "O -0.144 0.745 -1.290", "Si -0.495 -2.642 -2.211", "O 0.790 1.164 2.334", "N 2.944 0.923 0.534", "O 1.514 -0.987 -0.808", "O -3.106 1.168 1.226", "O -0.832 2.666 0.634", "H -2.523 -0.483 -1.319", "H -1.049 -1.207 1.405", "H 0.749 0.959 -1.598", "H 0.243 -3.846 -1.721", "H -1.885 -3.102 -2.508", "H 0.120 -2.310 -3.532", "H 0.469 0.300 1.990", "H 0.235 1.812 1.838", "H 3.126 1.757 -0.034", "H 3.829 0.581 0.922", "H 2.274 1.153 1.305", "H 1.853 -1.831 -0.477", "H 2.478 0.170 -0.053", "H -2.734 0.466 0.623", "H -3.084 0.777 2.112", "H -1.689 2.277 0.926", "H -0.571 2.076 -0.110"], "saddle 2": ["O -1.865 -1.018 0.490", "Si -0.249 -1.497 0.663", "O 0.250 -0.208 1.606", "O -0.554 -2.943 1.421", "Si 2.618 -2.334 0.842", "O 1.095 2.641 -1.649", "N -0.471 2.398 0.706", "O -2.694 1.278 -0.704", "O -0.666 0.757 -2.561", "O 0.057 -1.438 -0.976", "H -2.408 -1.125 1.285", "H 1.184 -0.253 1.862", "H 0.243 -3.435 1.668", "H 2.939 -3.674 1.474", "H 3.577 -1.448 1.615", "H 3.388 -2.470 -0.458", "H 0.523 1.942 -2.062", "H 1.975 2.240 -1.583", "H -1.414 2.252 0.299", "H 0.193 2.605 -0.074", "H -0.181 1.509 1.164", "H -3.658 1.331 -0.784", "H -2.496 0.404 -0.278", "H -1.472 1.045 -2.080", "H -0.396 -0.049 -2.066", "H -0.486 3.166 1.384", "H 0.969 -1.673 -1.203"], "intermediate 2": ["O 0.937 -2.419 1.516", "Si 1.755 -1.297 0.667", "O 1.340 0.200 1.146", "O 1.406 -1.353 -0.951", "Si 1.595 2.691 -0.883", "O 3.322 -1.694 0.936", "N -1.433 -0.931 -1.328", "O -1.925 1.780 -0.616", "O -1.737 -1.951 1.346", "O -1.319 0.656 1.906", "H -0.051 -2.353 1.510", "H 1.479 1.000 0.500", "H 1.702 -2.130 -1.452", "H 2.181 2.515 -2.279", "H 2.220 4.046 -0.573", "H 0.238 3.241 -1.344", "H 4.011 -1.141 0.537", "H -2.411 -2.421 1.858", "H -1.665 0.076 -1.192", "H -0.405 -1.042 -1.408", "H -1.894 -1.292 -2.169", "H -1.160 2.339 -0.863", "H -2.711 2.285 -0.878", "H -1.735 -1.009 1.668", "H -1.744 -1.458 -0.489", "H -0.356 0.544 1.737", "H -1.638 1.116 1.100"], "saddle 3": ["O -3.539 0.551 0.363", "Si -1.932 0.667 0.021", "O -1.275 0.733 1.519", "O -1.620 2.074 -0.813", "Si -0.911 -3.242 0.440", "O 1.383 1.395 1.458", "N 2.189 -1.076 0.329", "O 1.089 -0.158 -2.077", "O -1.363 -0.514 -0.913", "O 1.119 2.489 -1.038", "H -4.141 0.369 -0.373", "H -0.316 0.963 1.577", "H -2.041 2.883 -0.484", "H -0.938 -4.533 -0.349", "H -1.792 -3.615 1.613", "H 0.455 -3.375 1.099", "H 1.418 1.931 0.627", "H 1.646 -1.880 0.673", "H 2.007 -0.242 0.926", "H 3.187 -1.309 0.339", "H 1.762 1.948 2.157", "H 0.166 -0.297 -1.744", "H 1.249 0.793 -1.904", "H -1.214 -1.585 -0.402", "H 1.874 -0.833 -0.644", "H 0.135 2.504 -1.044", "H 1.404 3.359 -1.356"], "the products' complex": ["O 2.373 0.324 0.247", "Si 1.164 -0.375 1.163", "O 1.696 -0.424 2.741", "O 1.115 -1.956 0.715", "Si -0.930 -0.760 -2.400", "O -2.485 -0.745 1.269", "N -0.353 2.662 -0.411", "O -0.177 0.446 0.968", "O 2.093 2.115 -1.820", "O -1.266 -3.180 1.272", "H 3.273 -0.015 0.363", "H 1.700 0.420 3.216", "H -1.333 -1.869 -1.506", "H -1.259 -1.125 -3.802", "H 0.527 -0.520 -2.293", "H -1.670 0.473 -2.042", "H 0.288 -2.455 0.933", "H -2.840 -0.474 2.128", "H -1.215 2.688 -0.963", "H -0.311 3.496 0.182", "H -0.312 1.755 0.192", "H 0.469 2.645 -1.048", "H 1.925 1.619 -2.636", "H -1.608 -0.253 1.174", "H 2.239 1.423 -1.131", "H -1.808 -2.350 1.329", "H -1.295 -3.565 2.161"]}, "run_times": ["search by a learned potential (OrbMol-v2) plus a model of solvation (27 atoms): 726 s on 32 vCPUs (AMD EPYC).", "convergence of saddles, with the descents to their ends, by B3LYP-D4 in C-PCM water, in PySCF, 3 runs (27 atoms): 574 to 939 s each on 8 vCPUs (AMD EPYC, Intel Xeon).", "relaxation of the lowest candidates by B3LYP-D4 in C-PCM water, in PySCF, 4 runs (27 atoms): 346 to 389 s each on 8 vCPUs (AMD EPYC).", "vibrations by B3LYP-D4 in C-PCM water, in PySCF, 7 runs (27 atoms): 669 to 967 s each on 16 vCPUs (AMD EPYC, Intel Xeon).", "search by a learned potential (OrbMol-v2) plus a model of solvation, 2 runs (11 to 16 atoms): 36 to 433 s each on 16 vCPUs (AMD EPYC).", "relaxation of the lowest candidates by B3LYP-D4 in C-PCM water, in PySCF, 5 runs (3 to 16 atoms): 15 to 155 s each on 4 vCPUs (AMD EPYC).", "vibrations by B3LYP-D4 in C-PCM water, in PySCF, 5 runs (3 to 16 atoms): 7 to 267 s each on 4 vCPUs (AMD EPYC).", "search by a learned potential (OrbMol-v2) plus a model of solvation, 3 runs (3 to 9 atoms): 10 to 208 s each on 4 vCPUs (AMD EPYC).", "def2-TZVPD single points in PySCF, in four functionals in SMD water, and in ωB97M-V also in C-PCM and a vacuum, 12 runs (3 to 27 atoms): 18 to 1,000 s each on 4 vCPUs (AMD EPYC, Intel Xeon)."]}